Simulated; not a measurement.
{"formula": "CePt", "space_group": "Cmcm", "property": "magnetic moments under pressure", "method": {"name": "r²SCAN, from cells of slightly less and more volume with the shape and atoms relaxed, at 0 K", "program": "dft", "known_error": "In our tests of r²SCAN on three strongly magnetic metals, the net moment's fall with pressure was within 12% of the measured one in two of them, but three times too small in YFe₂, and in 29 crystals whose d ln m/d ln V was 1 or more, another meta-GGA found no magnetic order in half, and typically differed by a factor of two in the rest."}, "notes": ["The values leave out spin–orbit coupling.", "The remaining notes are on the crystal's structure and ground state.", "r²SCAN leaves the 4f electron of trivalent Ce at the Fermi level, which can make an insulator a metal. A partly filled 4f shell has several states in r²SCAN, and a calculation can end in one that is up to 0.1 eV per atom above the lowest.", "r²SCAN can give a metal moments that are too large, or that the real one lacks, and can choose the wrong order."], "caution": "Some of these results are doubtful; see the notes after them.", "values": {"log_moment_slope_with_log_volume": 1.45, "hydrostatic_bulk_modulus_GPa": 84.4}, "structure": {"cell": {"a": 3.899, "b": 11.183, "c": 4.423}, "sites": [["Ce", "4c", 0, 0.1367, 0.25], ["Pt", "4c", 0, 0.4077, 0.25]], "relaxed_in": "r²SCAN", "starting_structure": "a measured one from the Crystallography Open Database"}, "ground_state": {"method": "r²SCAN", "program": "dft", "energy_above_hull_meV_per_atom": 0, "magnetic_order": "ferromagnetic", "kind_of_order_is_decided_in_this_method": false}, "notes_on_the_results": {"notes": ["With 2% less and more volume (steps of 0.02 in ln V), and the shape and atoms relaxed, in the same magnetic order, the pressure changes by +1.76 and −1.62 GPa, which is a bulk modulus of 84.4 GPa. Each 1% of volume changes a by 0.43%, b by 0.33% and c by 0.24%.", "The integral of the spin density's size, which is 0.58 μB per atom, changes by −3.08% when squeezed and by +2.72% when stretched, so d ln m/d ln V is 1.45. The net moment changes by −0.033 and +0.029 μB per formula unit.", "Its elastic constants didn't settle whether the structure is mechanically stable, and these results are for it with its symmetry kept.", "The remaining notes are on the crystal's structure and ground state.", "Learned potentials relaxed some other structures of this formula and put them higher, and DFT didn't calculate them, so one may still be lower.", "The magnetic order is undecided, since the lowest states are too close to rank with confidence.", "Spin–orbit coupling takes the ground state's density of states at the Fermi level from 1.84 to 2.60 per eV per atom. So large a change may come from a sharp peak, and is then unreliable."]}, "run_times": {"this_property": ["r²SCAN relaxation in a fixed cell, 9 runs (4 atoms, 2,160 k-points, spin-polarised): from 97 s to 4.1 min (both of those: 1 step) on 16 vCPUs (AMD EPYC), summing to 22 min."]}}